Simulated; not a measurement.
{"formula": "Zn2TeO5", "space_group": "C2/c", "property": "electronic permittivity and Born charges", "method": {"name": "HSE06 perturbation theory, with the ions held, on the structure from r²SCAN", "program": "dft", "known_error": "In our tests of HSE06 on 19 crystals without moments, the electronic permittivity was typically 2% from the measured one, and at worst 35% too low."}, "notes": ["The indices and the reflectance, at normal incidence, hold well below the gap and above the vibrations, and the polarisability is by Clausius and Mossotti's relation. A single permittivity is a mean over directions, and the single index and the reflectance follow from the mean electronic permittivity. The principal indices are listed lowest first, and the birefringence is their spread.", "Tensors have x along a and y in the plane of a and b, and a Born tensor is that of the atom at its site's listed position, with a row for each direction of the field. An element's sites are numbered in the structure's order.", "The structure's stability wasn't tested in HSE06.", "The values leave out spin–orbit coupling.", "The remaining notes are on the crystal's structure and ground state.", "The gap of an oxide of Zn, Cd, In or tetravalent Sn in r²SCAN is often half the real one."], "values": {"electronic_permittivity": 3.86, "refractive_index": 1.97, "principal_refractive_indices": [1.928, 1.978, 1.988], "birefringence": 0.06, "reflectance_below_the_gap": 0.106, "electronic_polarisability_Å3_per_formula_unit": 10.4, "electronic_permittivity_tensor": [[3.72, 0, 0.01], [0, 3.95, 0], [0.01, 0, 3.91]], "born_charges_e": [{"site": "Zn", "mean": 2.45, "tensor": [[2.38, 0.24, 0.13], [0.1, 2.6, -0.23], [0.06, 0.04, 2.36]]}, {"site": "Te", "mean": 5.19, "tensor": [[4.66, 0.41, -0.37], [-0.1, 5.04, -0.14], [-0.29, -0.44, 5.87]]}, {"site": "O1", "mean": -2.29, "tensor": [[-1.66, 0, 0.8], [0, -2.12, 0], [0.8, 0, -3.1]]}, {"site": "O2", "mean": -1.99, "tensor": [[-1.67, -0.44, 0.14], [-0.36, -2.23, 0.04], [0.17, 0.2, -2.07]]}, {"site": "O3", "mean": -1.9, "tensor": [[-2.21, 0.03, -0.49], [0.02, -1.83, -0.21], [-0.49, -0.22, -1.66]]}]}, "structure": {"cell": {"a": 10.284, "b": 5.198, "c": 7.172, "beta": 111.28}, "sites": [["Zn", "8f", 0.1408, 0.4835, 0.2378], ["Te", "4a", 0, 0, 0], ["O", "4e", 0, 0.8287, 0.25], ["O", "8f", 0.0823, 0.3157, 0.4611], ["O", "8f", 0.178, 0.1466, 0.1374]], "relaxed_in": "r²SCAN", "starting_structure": "a calculated one from the Alexandria database"}, "ground_state": {"method": "r²SCAN", "program": "dft", "energy_above_hull_meV_per_atom": 20, "magnetic_order": "none"}, "run_times": {"this_property": ["HSE06 single point (16 atoms, 30 k-points): 12 s on 16 vCPUs (AMD EPYC).", "HSE06 DFPT permittivity and Born charges with their ground state (16 atoms, 30 k-points, further k-points of its own for the field's response): 1.8 min on 16 vCPUs (AMD EPYC).", "Together these used 32 vCPU-minutes."]}}